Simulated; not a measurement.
{"formula": "CsLi3Pb4Cl12", "space_group": "Im-3", "property": "electric field gradients and quadrupole couplings", "method": {"name": "r²SCAN+rVV10", "program": "dft", "known_error": "In our tests on 74 crystals, 83 quadrupole couplings of various elements lay typically 10% from the measured ones, and within 25% four times in five, though small ones can be far off."}, "notes": ["The gradients are for atoms at rest. Vzz is the tensor's principal value of largest size. A coupling is the size of eQVzz/h, for the isotope's tabulated quadrupole moment Q (Stone, IAEA, INDC(NDS)-0833, 2021).", "Spin–orbit coupling is left out, which can move the gradients at and beside Pb. In our tests it moved some heavy elements' by next to nothing, and Bi's in Bi₂Se₃ by over half.", "We haven't compared a gradient at Pb with measurement, so the known error doesn't cover it.", "The remaining notes are on the crystal's structure and ground state.", "Without spin–orbit coupling, the gap in r²SCAN+rVV10 of a halide of Tl or Pb is typically about 10% too narrow.", "With spin–orbit coupling a gap in r²SCAN+rVV10 is usually too narrow, so it needn't be nearer the real one than the gap without."], "caution": "Some of these results are doubtful; see the notes after them.", "structure": {"cell": {"a": 10.432}, "sites": [["Cs", "2a", 0, 0, 0], ["Li", "6b", 0, 0.5, 0.5], ["Pb", "8c", 0.25, 0.25, 0.25], ["Cl", "24g", 0, 0.1637, 0.3246]], "relaxed_in": "r²SCAN+rVV10", "starting_structure": "a calculated one from the Alexandria database"}, "values": {"sites": {"Cs": {"Vzz_1e21_V_per_m2": 0.0}, "Li": {"Vzz_1e21_V_per_m2": 0.21, "asymmetry": 0.1, "isotope": "7Li", "quadrupole_coupling_size_MHz": 0.203, "highest_NQR_line_MHz": 0.102}, "Pb": {"Vzz_1e21_V_per_m2": 2.29, "asymmetry": 0.0}, "Cl": {"Vzz_1e21_V_per_m2": 6.08, "asymmetry": 0.98, "isotope": "35Cl", "quadrupole_coupling_size_MHz": 12.0, "highest_NQR_line_MHz": 6.91}}}, "ground_state": {"method": "r²SCAN+rVV10", "program": "dft", "energy_above_hull_meV_per_atom": 89, "magnetic_order": "none"}, "notes_on_the_results": {"notes": ["By Löwdin's projections, Cl's p orbital along the axis of Vzz holds 1.75 electrons, and the two across it 1.90 each on average. These counts move charge from anions to cations, so they compare only between sites with like neighbours, and to about 0.03 electron. In our tests an imbalance of under 0.2 electron followed the gradient poorly.", "Where the asymmetry is near 1, Vzz's sign and axis say little."]}, "run_times": {"this_property": ["r²SCAN+rVV10 single point with electric field gradients (20 atoms, 4×4×4 k-mesh): 31 s on 4 vCPUs (Intel Xeon).", "r²SCAN+rVV10 single point (20 atoms, 4×4×4 k-mesh): 41 s on 4 vCPUs (Intel Xeon).", "Together these used 4.8 vCPU-minutes."]}}